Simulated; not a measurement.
{"formula": "LaPd2AlSn", "space_group": "P4/nmm", "property": "optical response and colour of a metal", "method": {"name": "r²SCAN", "program": "dft", "known_error": "In our tests on 21 metals, its reflectance near 633 nm missed the measured one by 4 percentage points in the median, but by 19 to 28 in copper, TiN and AuAl₂, and in an earlier test by 38 in VN."}, "notes": ["The spectrum is that of independent particles, without local fields or spin–orbit coupling. The free electrons' damping isn't calculated, but taken as 0.1 eV. The transitions between bands are smeared by 0.1 eV, and their lifetimes, which would smooth peaks and dips, are left out.", "A reflectance is a flat surface's at normal incidence, and the colour is that of its mirror reflection in daylight. They and ε are means over polarisations. The film is free-standing and has that mean ε, and the sunlight is AM1.5G. The sphere is far smaller than the wavelength, and a value for a range is a mean over photon energy. The dip is the lowest clear local minimum from 390 to 750 nm, and its place is only rough.", "r²SCAN misplaces the f levels of La, so the transitions from or to them are unreliable.", "The lowest plasmon is taken as the first energy at which ε₁ rises through zero with an ε₂ under 2, or under 5 if that zero is sharp. The strongest peak of energy loss can lie far higher. Over 8 eV ε₁ often grazes zero, so the plasmon can be many eV wide, and another zero could have counted. Its energy hasn't been tested against measurement."], "structure": {"origin_choice": 2, "cell": {"a": 4.563, "c": 10.176}, "sites": [["La", "2c", 0.25, 0.25, 0.2403], ["Pd", "2a", 0.75, 0.25, 0], ["Pd", "2c", 0.25, 0.25, 0.6487], ["Al", "2c", 0.25, 0.25, 0.8911], ["Sn", "2b", 0.75, 0.25, 0.5]], "relaxed_in": "r²SCAN", "starting_structure": "a calculated one from the Open Quantum Materials Database"}, "values": {"unscreened_plasma_energy_of_free_electrons_eV": 4.28, "least_unscreened_plasma_energy_over_polarisations_eV": 2.43, "polarisation_of_plasmon_and_onset": "across c", "lowest_plasmon_eV": 12.42, "interband_onset_eV": null, "reflectance_percent": {"450 nm": 39, "550 nm": 58, "633 nm": 66, "650 nm": 67}, "permittivity_at_633_nm": {"ε1": -11, "ε2": 13}, "dip_in_reflectance": {"wavelength_nm": 420, "reflectance_percent": 32}, "interband_ε2": {"0.5 eV": 62, "0.75 eV": 57, "1 eV": 37, "1.25 eV": 29, "1.5 eV": 25, "2 eV": 12, "3 eV": 7.7, "5 eV": 7.5}, "plasmonic_quality_−ε1/ε2_at_633_nm": 0.82, "colour_CIELAB": {"L*": 81, "a*": -1, "b*": 19, "C*": 19}, "sunlight_absorbed_by_an_opaque_piece_percent": 37, "daylight_through_a_10_nm_film_percent": 40, "width_of_hyperbolic_range_eV": 0.0, "absorption_of_a_small_sphere_in_water_um2_per_um3": {"400 to 700 nm": 27, "700 to 1350 nm": 4.7}, "mean_interband_ε2_from_800_to_2500_nm": 41}, "ground_state": {"method": "r²SCAN", "program": "dft", "energy_above_hull_meV_per_atom": 95, "magnetic_order": "none"}, "notes_on_the_results": {"notes": ["The free electrons' plasma energy is 4.28 eV (4.9 across c and 2.4 along c). The plasmon is given for light polarised across c, where the crystal conducts best. That polarisation's ε₁ first rises through zero at 2.86 eV, but with an ε₂ of 5.5 that is too damped to count as a plasmon. The lowest zero that is sharp, or has little loss, is the plasmon at 12.42 eV.", "Up to 8 eV, the mean ε₂ of the transitions between bands has a local peak of 9.2 at 3.6 eV. For light polarised across c, the ε₂ of the transitions between bands is already over 1 at 0.3 eV, the lowest energy that is looked at, so no onset is given. A clear window, in which it stays under 1 just above the plasmon, is looked for only where the plasmon lies under 5 eV.", "At 633 nm, by axis, ε is −13 + 15i across c and −6.5 + 9.9i along c. Depending on the polarisation, it reflects 70% across c and 59% along c, a contrast of 11 points.", "Between 0.5 and 5 eV, a small sphere of it in water absorbs with its most prominent peak at 2.69 eV, where its cross-section for each volume is 43 μm² per μm³ and ε is −2.6 + 5.3i for the polarisation that absorbs most. By 5 eV that cross-section has risen further, to 62. The sphere's plasmon needs ε₁ near −3.5 and a small ε₂.", "From 3.69 eV to 4.51 eV, ε₁ is negative for one polarisation and positive for another, and that is the widest of several such stretches. But to count as hyperbolic it has to be larger in size than ε₂ in both, and no such range is 0.05 eV wide. Within that stretch it comes nearest at 3.80 eV, where ε is 0.86 + 7.8i across c and −1.3 + 11i along c."]}, "run_times": {"this_property": ["r²SCAN single point with independent-particle optics (10 atoms, 294 k-points, 147-point k-mesh for the optics, 173 bands, k·p interpolation between the k-points): 2.9 min on 4 vCPUs (Intel Xeon)."]}}